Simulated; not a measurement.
{"formula": "Sr2CaAg3", "space_group": "P-3m1", "property": "relaxed structure and formation energy", "method": {"name": "r²SCAN", "program": "dft", "known_error": "On alloys and other crystals with few anions or none in our tests, it missed measured formation enthalpies by 0.05 eV per atom and volumes by 1.5% on average. Its competing phases and elements may have used any of our builds. Put on one zero, their energies agreed within 0.13 meV per atom in nine of ten, but about one magnetic run in fifty ended in another state."}, "notes": ["A learned potential took the relaxation's first steps, and DFT finished it. No distortion of lower symmetry was looked for, except any that an order of spins or orbitals brings, so the crystal may be unstable against one.", "The hull is built from a list of measured and predicted phases of these elements, in the same method. Most of those were relaxed by a learned potential and then loosely by DFT, which in a few left the potential's cell as it was.", "In our tests the cohesive energies of 22 transition metals missed by 0.4 eV per atom on average, and a compound carries its elements' errors in proportion.", "The states at the Fermi level are averaged over about 0.1 eV.", "A label such as Sr1 counts that element's sites, in the structure's order.", "The formation energy is relative to fcc Sr (ferromagnetic in r²SCAN, unlike the real metal; the moments lower that metal by about 8 meV per Sr atom), fcc Ca and fcc Ag.", "Our list of phases has no other structure of this formula, so none was compared."], "values": {"formation_energy_eV_per_atom": -0.233, "energy_above_hull_meV_per_atom": 63, "cohesive_energy_eV_per_atom": 2.61, "band_gap_eV": 0.0, "states_at_fermi_level_per_eV_per_atom": 0.8, "unenhanced_sommerfeld_coefficient_mJ_per_K2_per_mol_of_atoms": 1.89, "density_g_per_cm3": 5.3, "volume_Å3_per_atom": 28.17, "magnetic_order": "none", "dimensions_of_bonding": 3, "is_polar": false, "nearest_neighbours_Å": {"Sr–Ag": 3.25, "Ca–Ag": 3.26}, "neighbours": {"Sr1": "8 Ag (6 at 3.35 and 2 at 3.40 Å) and 6 Sr at 3.87 Å", "Sr2": "8 Ag (2 at 3.25 and 6 at 3.31 Å) and 6 Ca at 3.81 Å", "Sr3": "8 Ag at 3.28 to 3.48 Å, 3 Ca at 3.82 Å and 3 Sr at 3.87 Å", "Ca": "8 Ag (1 at 3.26, 1 at 3.27 and 6 at 3.31 Å) and 6 Sr (3 at 3.81 and 3 at 3.82 Å)", "Ag1": "5 Sr (1 at 3.25, 3 at 3.32 and 1 at 3.40 Å) and 3 Ca at 3.31 Å", "Ag2": "4 Ca (1 at 3.27 and 3 at 3.31 Å) and 4 Sr (1 at 3.28 and 3 at 3.31 Å)", "Ag3": "1 Ca at 3.26 Å and 7 Sr (3 at 3.31, 3 at 3.35 and 1 at 3.48 Å)"}, "shortest_distances_of_other_pairs_Å": {"Ag–Ag": 3.8}, "lowest_mixture_of_other_formulas": [{"formula": "SrAg", "space_group": "Pnma", "share_of_atoms": 0.667, "formation_energy_eV_per_atom": -0.29, "structure_is_from": "the Materials Project"}, {"formula": "CaAg", "space_group": "Pnma", "share_of_atoms": 0.333, "formation_energy_eV_per_atom": -0.308, "structure_is_by_analogy": true}], "energy_above_that_mixture_meV_per_atom": 63}, "structure": {"cell": {"a": 5.418, "c": 13.293}, "sites": [["Sr", "1a", 0, 0, 0], ["Sr", "1b", 0, 0, 0.5], ["Sr", "2d", "1/3", "2/3", 0.1714], ["Ca", "2d", "1/3", "2/3", 0.6642], ["Ag", "2c", 0, 0, 0.2555], ["Ag", "2d", "1/3", "2/3", 0.418], ["Ag", "2d", "1/3", "2/3", 0.9096]], "relaxed_in": "r²SCAN", "before_relaxation": {"source": "a calculated one from the Alexandria database", "space_group": "P-3m1", "cell": {"a": 5.466, "c": 13.36}, "sites": [["Sr", "1a", 0, 0, 0], ["Sr", "1b", 0, 0, 0.5], ["Sr", "2d", "1/3", "2/3", 0.1708], ["Ca", "2d", "1/3", "2/3", 0.6647], ["Ag", "2c", 0, 0, 0.2547], ["Ag", "2d", "1/3", "2/3", 0.4185], ["Ag", "2d", "1/3", "2/3", 0.9097]]}}, "notes_on_the_results": {"notes": ["The CaAg in the mixture lies 2 meV per atom below a measured form, which is in space group Cmcm (COD 1509163).", "No lower state came from starting with parallel spins. The first, coarse run had moments, which died in the relaxation."]}, "run_times": {"relaxation_and_ground_state": ["The learned potential PET-MAD, first guess at the structure, which DFT may not use (12 atoms): 10 s on 4 vCPUs (Intel Xeon).", "r²SCAN single point, 5 runs (12 atoms): from 18 s (36 k-points, spin-polarised) to 38 s (144 k-points, spin-polarised, light settings) on 4 vCPUs (Intel Xeon), summing to 2.2 min.", "r²SCAN relaxation, 2 runs (12 atoms, 144 k-points, spin-polarised, 4 steps): 17 to 45 s each on 16 vCPUs (Intel Xeon).", "r²SCAN single point with band energies (12 atoms, 144 k-points, bands at 69 k-points): 22 s on 16 vCPUs (Intel Xeon).", "Together these used 32 vCPU-minutes."]}}